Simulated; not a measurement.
{"formula": "SrZnPF", "space_group": "P4/nmm", "property": "relaxed structure and formation energy", "method": {"name": "r²SCAN", "program": "dft", "known_error": "On compounds other than oxides and halides in our tests, it missed measured formation enthalpies by 0.06 eV per atom and volumes by 1.6% on average. Its competing phases and elements may have used any of our builds. Put on one zero, their energies agreed within 0.13 meV per atom in nine of ten, but about one magnetic run in fifty ended in another state."}, "notes": ["A learned potential took the relaxation's first steps, and DFT finished it. No distortion of lower symmetry was looked for, except any that an order of spins or orbitals brings, so the crystal may be unstable against one.", "The hull is built from a list of measured and predicted phases of these elements, in the same method. Most of those were relaxed by a learned potential and then loosely by DFT, which in a few left the potential's cell as it was.", "The formation energy is relative to fcc Sr (ferromagnetic in r²SCAN, unlike the real metal; the moments lower that metal by about 8 meV per Sr atom), hcp Zn, black P (measured enthalpies usually start from red P or else from white P, which lies higher) and F₂ molecules.", "Our list of phases has no other structure of this formula, so none was compared.", "The gap in r²SCAN is typically 20 to 30% too narrow, by our tests."], "structure": {"origin_choice": 2, "cell": {"a": 4.013, "c": 9.014}, "sites": [["Sr", "2c", 0.25, 0.25, 0.3412], ["Zn", "2a", 0.75, 0.25, 0], ["P", "2c", 0.25, 0.25, 0.8392], ["F", "2b", 0.75, 0.25, 0.5]], "relaxed_in": "r²SCAN", "before_relaxation": {"source": "a measured one from the Crystallography Open Database", "space_group": "P4/nmm", "origin_choice": 2, "cell": {"a": 4.032, "c": 9.011}, "sites": [["Sr", "2c", 0.25, 0.25, 0.3424], ["Zn", "2a", 0.75, 0.25, 0], ["P", "2c", 0.25, 0.25, 0.8358], ["F", "2b", 0.75, 0.25, 0.5]]}}, "values": {"formation_energy_eV_per_atom": -2.122, "energy_above_hull_meV_per_atom": 0, "cohesive_energy_eV_per_atom": 4.0, "band_gap_eV": 1.19, "gap_is_direct": true, "least_direct_gap_eV": 1.19, "density_g_per_cm3": 4.64, "volume_Å3_per_atom": 18.15, "magnetic_order": "none", "dimensions_of_bonding": 3, "is_polar": false, "nearest_neighbours_Å": {"Sr–F": 2.46, "Zn–P": 2.48}, "neighbours": {"Sr": "4 F at 2.46 Å and 4 P at 3.27 Å [SrF₄P₄ square antiprism]", "Zn": "4 P at 2.48 Å and 4 Zn at 2.84 Å [ZnP₄ tetrahedron]", "P": "4 Zn at 2.48 Å and 4 Sr at 3.27 Å", "F": "4 Sr at 2.46 Å"}, "shortest_distances_of_other_pairs_Å": {"Sr–Zn": 3.67}, "lowest_mixture_of_other_formulas": [{"formula": "SrZn2P2", "space_group": "P-3m1", "share_of_atoms": 0.625, "formation_energy_eV_per_atom": -0.838, "structure_is_from": "the Materials Project"}, {"formula": "SrF2", "space_group": "Fm-3m", "share_of_atoms": 0.375, "formation_energy_eV_per_atom": -4.24, "structure_is_from": "the Materials Project"}], "energy_above_that_mixture_meV_per_atom": -8}, "measured": ["Measured at an unlisted temperature: a = 4.032 Å and c = 9.011 Å (Kabbour et al., Journal of Materials Chemistry, 2005; COD 7203808). The relaxed volume is 0.9% smaller. In the measured cell, the relaxed fractional coordinates put every atom within 0.04 Å of its measured place.", "Measured: volume 18.31 Å³/atom (diffraction)."], "notes_on_the_results": {"notes": ["Through its 4 P and 4 F, Sr shares faces with 4 Sr, edges with 4 Sr and 4 Zn, and corners with 4 Sr and 8 Zn. Through its 4 P, Zn shares edges with 4 Sr and 4 Zn, and corners with 8 Sr and 4 Zn (Zn–P–Zn 108°).", "The relaxed crystal is itself among the listed phases, and the Materials Project or the COD lists a sample in its space group.", "No moments survive from a start with parallel spins.", "The band gap is direct, at Γ."]}, "run_times": {"relaxation_and_ground_state": ["r²SCAN single point, 2 runs (8 atoms): 6 s (256 k-points) and 7 s (64 k-points, spin-polarised) on 4 vCPUs (AMD EPYC).", "r²SCAN relaxation (8 atoms, 64 k-points, 5 steps): 7 s on 4 vCPUs (AMD EPYC).", "r²SCAN single point with band energies, 2 runs (8 atoms, 64 k-points): 5 s (bands at 3 k-points) and 9 s (bands at 63 k-points) on 4 vCPUs (AMD EPYC).", "Together these used 2.3 vCPU-minutes."]}}